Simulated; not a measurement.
{"material": "amorphous SiO₂/largely crystalline HfO₂ with an oxide layer of 75% Ac and 25% Pm", "family": "dipole layers between amorphous silica and largely crystalline hafnia", "design": {"dopant": "Ac", "codopant": "Pm", "share": 25}, "added_cations_1e14_per_cm2": {"Ac": 5.44, "Pm": 1.81}, "method": "Learned potentials made this structure. NEP89 quenched the two films, and PET-MAD relaxed them, and then, with every mass set to 25 u, melted the middle of the stack at 5000 K, held it at 3200 K for 4.5 ps, cooled it to 1400 K in 9 ps and then to 100 K, and relaxed it. r²SCAN in our DFT code at 500 eV (PAW, Γ point, dipole correction) then relaxed it for up to 12 steps, towards 0.12 eV/Å. Atoms tagged 0 stayed where the potentials put them, and those tagged 2 moved as one body. The undoped stacks' and crystalline oxides' values were calculated beforehand in our DFT code, with the same PAW files. A threshold shift is the vacuum step of a blank, which is the same stack with a layer of HfO₂, less this stack's. The learned potential is poor for open 4f shells, so it melted La in place of Pm, and only the DFT relaxation tells the two apart. There Pm is trivalent, with its 4f electrons held in the core, so their levels are left out of the gap.", "check_against_measurements": "This method missed its check: for six elements, differences between mean shifts were 0.32 V off, where 0.25 was allowed and predicting no change gives 0.44. That supports a large change's direction, and not its size. The other quantities are unchecked. No measured shift was compared for Ac. No measured shift was compared for Pm.", "limits": "There is no silicon channel, gate metal or fixed charge, and the layer was put at the interface by hand. The potentials have no explicit long-range electrostatics. PET-MAD's energies favour large dipoles more than r²SCAN's do, so it probably exaggerates differences between layers. The slab's free faces can set its gap. The melt's height is fixed by an assumed volume for each oxide, which the added thickness mostly repeats.", "note": "This is one small glass. Its step scatters from glass to glass by 0.6 to 1.2 V, depending on the layer, so only the mean of many is a prediction. A state's shares are as our DFT code divides it among the atoms, and another division would give other shares.", "caution": "Some of these results are doubtful; see the notes after them.", "zero_of_the_shifts": "The blank only adds HfO₂ to HfO₂, which should shift nothing, yet its vacuum step lies 0.26 ± 0.05 V from that of the stack with no layer, for an unknown cause. So the zero of these shifts is unsure by about that much, and those from the blank were mostly more negative than the measured ones.", "threshold_shift_of_all_cells_V": {"mean": -0.536, "standard_error": 0.059, "cells": 127, "mean_from_the_stack_with_no_layer": -0.267}, "r2SCAN": {"vacuum_step_hafnia_less_silica_eV": -1.304, "slab_gap_eV": 4.044, "highest_filled_state_shares": {"O": 0.96, "Si": 0.01, "Hf": 0.01, "Pm": 0.01, "Ac": 0.01}, "lowest_empty_state_shares": {"O": 0.4, "Si": 0.0, "Hf": 0.6, "Pm": 0.0, "Ac": 0.0}, "threshold_shift_V": -0.695, "largest_force_left_eV_per_angstrom": 1.801, "dopants": {"Ac": {"effective_coordination_number": 5.91, "oxygen_bond_angstrom": 2.558, "share_of_its_oxygens_on_Si": 0.29, "share_of_its_oxygens_on_Hf": 0.71}, "Pm": {"effective_coordination_number": 5.02, "oxygen_bond_angstrom": 2.391, "share_of_its_oxygens_on_Si": 0.8, "share_of_its_oxygens_on_Hf": 0.2}}, "Si_O_Si_bridges": 43, "oxygens_on_one_Si": 10, "O_O_bonds": 0}, "HSE06_on_that_structure": {"vacuum_step_hafnia_less_silica_eV": -1.421, "slab_gap_eV": 5.057}, "structure_from_the_learned_potentials": {"cell_angstrom": [10.5, 10.5, 30.0], "elements": "O O O O Si O O Si O O O Si O O Si O O Si O O O O O O O O O O Si O Si O Si O O Si O Si O O O O Si O Si O O Si O O Si Si Si O O Si O O O O O Si Si O Si Si O Si Si Si O O O O O O O O O O O Hf Hf O Hf Hf O O O O O O O O O O O O O Hf O Hf O Hf O O O Hf O O O O Hf O O O O O Hf O Hf O Hf Hf Hf Hf Hf Hf Hf Hf O O O Hf Hf O O Hf O O O Hf O Hf Pm Ac O O O Ac O O O Ac Ac O O O Ac O Pm O Ac O", "tags": "10111101010011110011001101001001100010001001010101010111000000010100100111211111222121211122212122222212121112221111221211211111212212222222111211111111111111111111", "positions_angstrom": [[1.18, 2.077, 9.789], [8.316, 8.392, 5.49], [3.22, 2.92, 11.326], [1.676, 0.729, 11.947], [1.742, 2.242, 11.296], [0.105, 5.638, 13.222], [6.318, 6.711, 5.312], [4.346, 3.472, 10.28], [1.421, 1.264, 5.566], [6.287, 1.024, 10.523], [6.534, 1.057, 5.991], [5.37, 5.598, 6.004], [4.045, 10.122, 10.217], [4.162, 4.912, 9.577], [8.862, 8.685, 11.458], [2.214, 4.254, 14.29], [9.181, 1.003, 5.632], [1.27, 0.757, 8.863], [8.108, 9.435, 12.737], [7.894, 2.768, 12.175], [0.269, 9.429, 5.766], [5.67, 9.144, 5.798], [8.615, 7.137, 11.574], [3.522, 7.472, 9.277], [2.613, 5.385, 7.607], [8.34, 5.448, 14.568], [7.86, 4.992, 8.168], [8.038, 2.604, 7.349], [8.77, 9.217, 14.296], [3.978, 0.631, 5.767], [2.709, 4.539, 6.222], [9.226, 4.763, 10.534], [3.846, 8.498, 10.561], [3.137, 3.019, 6.52], [5.168, 0.045, 8.064], [8.206, 8.943, 8.391], [1.205, 9.91, 9.696], [0.126, 0.5, 6.149], [1.202, 4.577, 5.63], [2.591, 0.856, 7.936], [4.487, 2.247, 9.23], [9.595, 8.329, 7.812], [6.825, 8.054, 6.073], [5.069, 8.036, 11.447], [2.78, 1.459, 6.435], [5.66, 4.596, 15.644], [8.992, 4.563, 5.828], [9.794, 6.208, 14.565], [10.44, 6.802, 5.838], [5.026, 7.587, 16.278], [10.389, 5.257, 6.311], [1.326, 9.736, 11.306], [3.793, 6.082, 8.447], [10.399, 9.164, 11.751], [9.688, 10.495, 14.655], [6.479, 2.13, 11.75], [3.939, 5.173, 5.335], [8.042, 10.459, 7.825], [7.034, 8.044, 7.702], [0.086, 0.824, 7.762], [4.993, 6.322, 7.404], [9.786, 8.22, 6.197], [7.77, 4.099, 6.818], [8.291, 9.118, 9.988], [9.235, 4.966, 9.037], [5.017, 0.717, 9.512], [6.305, 4.276, 6.16], [5.329, 0.082, 6.441], [0.868, 4.198, 13.371], [7.97, 1.132, 6.713], [10.423, 5.112, 7.945], [2.502, 8.649, 11.544], [4.622, 8.886, 18.925], [9.873, 3.425, 21.069], [5.662, 6.956, 24.634], [9.72, 6.99, 21.052], [1.972, 4.906, 17.745], [4.383, 3.402, 21.052], [4.774, 10.444, 20.964], [4.419, 4.942, 18.815], [8.424, 1.704, 22.872], [1.704, 8.701, 24.26], [4.291, 10.452, 23.161], [1.944, 1.545, 18.951], [9.538, 3.454, 23.161], [5.476, 5.131, 20.513], [5.703, 5.199, 22.678], [1.643, 6.891, 20.034], [2.26, 9.456, 17.899], [9.949, 8.623, 18.986], [8.104, 6.95, 24.686], [2.852, 10.452, 24.685], [3.176, 5.203, 22.873], [5.87, 1.502, 13.111], [0.411, 6.954, 24.632], [10.136, 2.819, 16.757], [5.662, 3.452, 24.636], [0.454, 8.7, 22.675], [2.852, 3.452, 24.688], [1.704, 5.202, 24.26], [8.103, 10.451, 24.684], [6.956, 8.701, 24.262], [1.889, 10.191, 20.702], [1.705, 1.7, 24.26], [4.472, 6.946, 21.027], [0.453, 5.203, 22.674], [9.821, 10.437, 21.053], [0.667, 8.536, 20.599], [7.349, 8.901, 19.443], [3.175, 1.703, 22.872], [8.426, 8.701, 22.871], [8.424, 5.203, 22.87], [8.492, 7.045, 19.032], [6.847, 2.026, 16.27], [9.539, 5.293, 19.024], [6.862, 6.595, 20.168], [8.103, 3.454, 24.688], [5.702, 1.694, 22.678], [3.255, 10.48, 19.311], [0.452, 1.693, 22.676], [3.032, 3.388, 18.653], [7.372, 9.192, 15.113], [6.955, 1.7, 24.262], [5.712, 8.467, 20.554], [6.469, 6.344, 15.638], [0.395, 5.226, 20.501], [0.633, 1.841, 20.57], [8.728, 10.387, 19.318], [4.29, 3.453, 23.164], [5.698, 1.891, 20.531], [2.852, 6.952, 24.686], [5.703, 8.7, 22.678], [4.484, 1.691, 18.873], [9.541, 10.453, 23.159], [6.955, 5.202, 24.262], [3.175, 8.702, 22.871], [0.412, 3.454, 24.63], [4.29, 6.954, 23.161], [5.662, 10.453, 24.634], [0.411, 10.452, 24.632], [2.645, 2.682, 16.669], [1.098, 4.034, 16.137], [4.721, 0.127, 15.295], [9.541, 6.953, 23.159], [5.508, 9.104, 13.514], [4.588, 2.526, 15.059], [7.695, 6.646, 17.293], [9.586, 7.825, 14.428], [1.734, 3.684, 20.205], [8.17, 3.24, 18.162], [8.791, 10.474, 17.346], [10.459, 3.298, 14.364], [6.776, 3.623, 20.119], [3.238, 7.072, 17.823], [8.443, 2.098, 14.467], [0.203, 5.852, 15.844], [5.682, 3.536, 11.231], [0.865, 3.378, 11.986], [0.584, 0.519, 16.921], [6.277, 6.922, 13.715], [7.433, 5.457, 12.252], [9.87, 1.603, 19.071], [6.216, 10.109, 17.009], [7.135, 1.109, 19.375]]}, "structure_after_r2SCAN": {"cell_angstrom": [10.5, 10.5, 30.0], "elements": "O O O O Si O O Si O O O Si O O Si O O Si O O O O O O O O O O Si O Si O Si O O Si O Si O O O O Si O Si O O Si O O Si Si Si O O Si O O O O O Si Si O Si Si O Si Si Si O O O O O O O O O O O Hf Hf O Hf Hf O O O O O O O O O O O O O Hf O Hf O Hf O O O Hf O O O O Hf O O O O O Hf O Hf O Hf Hf Hf Hf Hf Hf Hf Hf O O O Hf Hf O O Hf O O O Hf O Hf Pm Ac O O O Ac O O O Ac Ac O O O Ac O Pm O Ac O", "tags": "10111101010011110011001101001001100010001001010101010111000000010100100111211111222121211122212122222212121112221111221211211111212212222222111211111111111111111111", "positions_angstrom": [[1.176, 2.02, 9.839], [8.316, 8.392, 5.49], [3.176, 2.884, 11.325], [1.643, 0.518, 11.937], [1.759, 2.078, 11.336], [0.033, 5.139, 13.542], [6.318, 6.711, 5.312], [4.313, 3.452, 10.275], [1.421, 1.264, 5.566], [6.265, 0.934, 10.464], [6.534, 1.057, 5.991], [5.37, 5.598, 6.004], [3.997, 10.104, 10.176], [4.121, 4.92, 9.617], [9.106, 7.946, 11.023], [1.882, 3.514, 14.781], [9.181, 1.003, 5.632], [1.27, 0.757, 8.863], [8.261, 7.838, 12.426], [7.805, 2.481, 12.211], [0.269, 9.429, 5.766], [5.67, 9.144, 5.798], [9.148, 6.391, 10.301], [3.434, 7.509, 9.15], [2.613, 5.385, 7.607], [8.19, 4.887, 14.515], [7.86, 4.992, 8.168], [8.038, 2.604, 7.349], [8.282, 8.178, 14.106], [3.978, 0.631, 5.767], [2.709, 4.539, 6.222], [9.138, 3.939, 10.214], [3.874, 8.471, 10.425], [3.137, 3.019, 6.52], [5.168, 0.045, 8.064], [8.206, 8.943, 8.391], [1.227, 9.858, 9.643], [0.126, 0.5, 6.149], [1.202, 4.577, 5.63], [2.591, 0.856, 7.936], [4.416, 2.226, 9.219], [9.595, 8.329, 7.812], [6.825, 8.054, 6.073], [5.176, 7.872, 11.117], [2.78, 1.459, 6.435], [5.985, 3.19, 15.399], [8.992, 4.563, 5.828], [9.609, 5.541, 14.891], [10.44, 6.802, 5.838], [4.409, 6.066, 15.659], [10.389, 5.257, 6.311], [1.358, 9.526, 11.218], [3.793, 6.082, 8.447], [10.493, 8.702, 11.545], [8.765, 9.701, 14.434], [6.351, 2.016, 11.693], [3.939, 5.173, 5.335], [8.042, 10.459, 7.825], [7.034, 8.044, 7.702], [0.086, 0.824, 7.762], [4.993, 6.322, 7.404], [9.786, 8.22, 6.197], [7.77, 4.099, 6.818], [8.294, 8.95, 9.982], [9.235, 4.966, 9.037], [4.972, 0.713, 9.486], [6.305, 4.276, 6.16], [5.329, 0.082, 6.441], [0.681, 3.635, 13.686], [7.97, 1.132, 6.713], [10.423, 5.112, 7.945], [2.596, 8.509, 11.518], [3.833, 7.136, 18.559], [8.981, 1.629, 20.634], [4.841, 5.197, 24.302], [8.921, 5.239, 20.707], [0.895, 3.154, 18.118], [3.506, 1.626, 20.622], [3.945, 8.684, 20.628], [3.59, 3.25, 18.471], [7.604, -0.054, 22.54], [0.884, 6.943, 23.928], [3.47, 8.694, 22.829], [1.208, -0.127, 18.662], [8.717, 1.696, 22.829], [4.641, 3.422, 20.169], [4.882, 3.441, 22.346], [0.901, 5.217, 19.928], [1.574, 7.867, 17.386], [9.214, 6.966, 18.695], [7.283, 5.192, 24.354], [2.031, 8.694, 24.353], [2.354, 3.444, 22.541], [5.633, 1.386, 12.989], [-0.41, 5.196, 24.3], [9.349, 1.418, 16.462], [4.841, 1.693, 24.304], [-0.367, 6.942, 22.343], [2.031, 1.693, 24.356], [0.883, 3.443, 23.928], [7.282, 8.693, 24.352], [6.136, 6.943, 23.93], [1.108, 8.475, 20.32], [0.884, -0.058, 23.928], [3.664, 5.181, 20.742], [-0.368, 3.444, 22.342], [9.034, 8.739, 20.754], [-0.124, 6.83, 20.315], [6.667, 7.217, 19.581], [2.354, -0.055, 22.54], [7.606, 6.943, 22.539], [7.603, 3.445, 22.538], [7.72, 5.443, 18.769], [6.127, 0.487, 16.268], [8.696, 3.682, 18.616], [5.96, 4.827, 19.633], [7.282, 1.695, 24.356], [4.882, -0.064, 22.346], [2.484, 8.769, 18.932], [-0.369, -0.065, 22.344], [2.269, 1.668, 18.652], [6.751, 7.796, 14.548], [6.134, -0.058, 23.93], [4.86, 6.723, 20.23], [6.147, 5.15, 15.2], [-0.284, 3.542, 20.004], [-0.157, 0.088, 20.271], [7.972, 8.652, 19.019], [3.468, 1.695, 22.832], [4.908, 0.121, 20.21], [2.031, 5.193, 24.354], [4.882, 6.942, 22.346], [3.753, -0.088, 18.519], [8.72, 8.695, 22.827], [6.134, 3.444, 23.93], [2.354, 6.944, 22.539], [-0.409, 1.696, 24.298], [3.469, 5.196, 22.829], [4.841, 8.695, 24.302], [-0.41, 8.694, 24.3], [1.856, 1.349, 16.563], [0.37, 2.652, 16.264], [4.284, -1.2, 14.747], [8.72, 5.194, 22.827], [4.807, 7.581, 13.285], [4.187, 1.241, 15.068], [6.969, 5.726, 16.959], [9.465, 7.188, 14.808], [0.935, 1.865, 20.204], [7.466, 1.535, 18.196], [7.966, 8.697, 17.038], [10.036, 2.7, 14.342], [5.933, 1.874, 19.979], [2.419, 5.576, 17.19], [7.78, 1.537, 14.482], [-0.059, 4.977, 16.162], [5.696, 3.429, 11.136], [0.865, 3.062, 12.21], [-0.273, -1.031, 16.574], [6.034, 5.586, 13.178], [7.932, 4.925, 12.016], [9.18, -0.189, 18.678], [5.55, 8.601, 16.653], [6.378, -0.62, 19.097]]}, "notes_on_the_results": {"known_limit": "Where our DFT code holds a lanthanide's 4f shell in the core, it uses pslibrary's PAW files with an added f projector. That projector was set by agreement with VASP, so a repeat in VASP isn't wholly independent. "}, "run_times": ["melt and quench of 2 cells with the learned potential PET-MAD, 64 runs (164 atoms): 2,032 to 6,404 s each on 4 vCPUs (AMD EPYC, Intel Xeon).", "r²SCAN relaxation in our DFT code, 127 runs (164 atoms): 385 to 2,608 s each on 16 vCPUs (AMD EPYC, Intel Xeon).", "HSE06 single point in our DFT code, 4 runs (164 atoms): 927 to 1,540 s each on 16 vCPUs (AMD EPYC)."]}